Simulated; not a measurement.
{"fragment": "HF", "formula": "HF", "covered_by": "F*, 29 in the cell, or 21.2 a nm²", "face": "γ-TiAl(110)", "about": "Part of a network of reactions for the thermal atomic layer deposition of TiAl on itself. The slab was cut from the crystal at rev-vdW-DF2's lattice (a = 2.808, c = 4.064 Å), and is 8.4 Å thick, with its lowest 57% of atoms held and Al outermost. Its indices are those of the usual four-atom cell, whose a is √2 times that one. In rev-vdW-DF2 it had the lowest surface energy, by only 1 to 3%, of 8 endings of 5 low-index faces that aren't polar, each in its smallest cell, at chemical potentials midway between those of the film's equilibria with its two neighbouring solids. In rev-vdW-DF2's tests of this slab with Cl, CO and an adatom, a finer k-mesh than the energies' moved an energy of adsorption by up to 0.02 eV (1.3%), a wider cell (where the site was the same) by 0.02 eV (1.4%), and more held layers by 0.09 eV (6.0%), where the percentages are of those energies' mean size. The film is taken to be this form of the crystal, though it may grow in another, or be amorphous. The clean slab has no moment in rev-vdW-DF2, but r²SCAN+rVV10 has a magnetic state that is 5 meV an atom lower, which isn't used.", "method": "Plane-wave PAW DFT in our DFT code. rev-vdW-DF2 made the structures and vibrations, from starts that learned potentials proposed, and r²SCAN+rVV10, optB88-vdW and RPBE are single points on those structures. optB88-vdW is close kin to rev-vdW-DF2, so their agreement shows little. RPBE has no dispersion, so it binds large fragments too weakly, to the slab and to each other. A star marks what is adsorbed. Energies are electronic, with no zero-point energy unless they say so. PET-MAD ran with D3 dispersion. The slab is Al48Ti36, with its lowest 48 atoms held, in a cell of 1.37 nm² by 25 Å, with a dipole correction. Its k-mesh is 2×2 shifted for structures and 3×3 for energies, which are extrapolated from a Gaussian smearing of 0.2 eV. Each energy had a search for lower electronic states. rev-vdW-DF2's also tested for a magnet, and the other methods have spin only where it found one. In a bond or a structure the slab's atoms are marked (s) and the layer's (l), and z is from the slab's highest atom under the layer alone. Atoms count as bonded within 1.22 times the sum of their covalent radii plus 0.1 Å, and hollows of different stacking aren't told apart. Wavenumbers are with the slab held still, so by the reduced mass the stretch of a bond to one of its atoms is too low, by up to about half where that atom is much the lighter. The layer is held still too, so the stretch of a heavy atom's bond to one of its light atoms can be several times too low. The layer's copies are spectators, and whatever the equation names is added to them. Every structure has that same count, which stay whole on the slab but are arranged anew, and its energy is taken against the layer alone, as its own search arranged it, which needn't be the lowest way. What is added can squeeze the spectators into the rest of a small cell, which can cost more than on a wide face at this coverage. Only a metal atom that is added, bare or in a complex, may bond to spectators, and not if one of its ligands is their like. Any other bond to one counts as another species, and so as another step. Whether such a layer would form, or last at a process's temperature, isn't tested here.", "the_layer_alone_in_rev-vdW-DF2": {"copies_by_their_bonds": {"F to 2 Al": 15, "F to 1 Al and 2 Ti": 8, "F to 2 Al and 1 Ti": 5, "F to 1 Al": 1}, "copies_under_a_slab_atom": 10, "it_rebuilds_the_face": "It moves atoms of the slab by up to about 1.6 Å."}, "known_errors": ["Against 9 binding energies of H, O and small molecules on Ru, Rh and Ir, derived from measurements, the mean absolute error was 0.33 eV (29% of the mean size) in rev-vdW-DF2, 0.49 (43%) in r²SCAN+rVV10, 0.33 (29%) in optB88-vdW and 0.29 (25%) in RPBE. In rev-vdW-DF2, all of them were too strong. RPBE's error is mostly that of NH₃ and two alkanes, which it binds too weakly or not at all. In rev-vdW-DF2, 7 differences between them of over 0.2 eV (0.61 on average) were 25% off, and 100% had the right sign. So rev-vdW-DF2 missed our pass mark (0.2 eV and 25%, with differences under 50% off and 85% right in sign). Trends between faces are barely tested. No measured case had a halogen, a precursor or a large ligand, or was on Mo or a compound.", "That check is of clean faces. Among spectators only two values were checked, water's binding among O on Ru and CO's barrier to burning among O on Rh (with 0.44 of a layer, against the measured 0.5), and the mean absolute error was 0.18 eV (20% of the mean size) in rev-vdW-DF2, 0.33 (37%) in r²SCAN+rVV10, 0.18 (21%) in optB88-vdW and 0.27 (30%) in RPBE. These are too few for a pass.", "A lower arrangement may exist. A fragment that is no step's reactant has seldom had such a start.", "Of 161 random states and tops on covered faces, a search twice as long from another seed found one lower by over 0.1 eV for 29 (18%), by 1.12 eV at most, and only a higher one for 25. It found one for 1 of the 2 that had none.", "In 14 random cases with no spin in the narrower cells, VASP's r²SCAN+rVV10 gave the saddles' heights over their two ends within 0.008 eV of this program's on average (1.0% of their mean size), and 0.04 eV at worst."], "search": "The learned potential PET-MAD relaxed 124 starts, and then 128 changes to the lowest. One more had DFT's state on the clean face, held while the spectators settled. Some were set aside, as one of the slab's atoms left its site (44 starts); it bonded to a spectator (26 starts); it broke up (10 starts). Another learned potential relaxed the lowest again. DFT relaxed 6 of the proposed structures.", "reaction": "HF(g) → HF*", "its_energy_eV": {"covered": {"rev-vdW-DF2": -0.51, "r²SCAN+rVV10": -0.54, "optB88-vdW": -0.63, "RPBE": -0.2, "range": "0.43 eV, 91% of their mean size (0.12 eV without RPBE)", "signs": "agree"}}, "in_rev-vdW-DF2": {"bonded": "it lies clear of the slab", "bonds_to_the_slab_Å": "none, and the nearest contact is 2.88 Å", "own_bonds_Å": {"F1–H2": 0.96}, "bader_charge_e": -0.03, "bader_charges_e": {"F1": -0.75, "H2": 0.72}, "work_function_eV": {"the_layer_alone": 4.98, "with_it": 4.73}, "wavenumbers_cm-1": "59 74 187 698 768 3439", "to_the_nearest_spectators_Å": ["H2–F(l) 1.61", "F1–F(l) 2.88", "F1–F(l) 2.99"], "structure_Å": "F1 0.00 0.00 1.56; H2 -0.26 0.92 1.56; F(l) -0.87 2.38 1.25; F(l) -0.89 -1.29 -0.85; F(l) 2.16 1.58 0.22"}, "notes": ["So that value says nothing of the layer's effect, and isn't given."], "doubts": ["Some of these results are doubtful; see the notes after them."], "notes_on_the_results": {"doubts": ["HF*, with the layer, moves an atom of the slab by about 2.11 Å, so it doesn't simply lie on the face as that was cut.", "In rev-vdW-DF2 3 of 6 starts of HF* didn't stay as they were. The lowest of those bonded to a spectator, or changed or pushed off one, 1.53 eV below the given state, which may be short-lived.", "The layer itself may not last. In rev-vdW-DF2 a structure of it in which one of the slab's atoms left its site lay 1.05 eV lower, and was set aside."]}, "run_times": ["a search for a fragment's layers with the learned potential PET-MAD (116 atoms): 7,707 s on 16 vCPUs (AMD EPYC).", "anneals by molecular dynamics, and relaxations with a learned potential, and not DFT (113 atoms): 102 s on one shared H100.", "relaxations with a learned potential, and not DFT, 2 runs (113 to 115 atoms): 3 to 4 s each on one shared H100.", "rev-vdW-DF2 relaxation of a slab in our DFT code, 11 runs (113 to 115 atoms): 86 to 359 s each on 16 vCPUs (AMD EPYC, Intel Xeon).", "rev-vdW-DF2 single point on a slab in our DFT code, with a search for lower electronic states, 3 runs (113 to 115 atoms): 25 to 520 s each on 16 vCPUs (AMD EPYC).", "a search for a fragment's poses with the learned potential PET-MAD (86 atoms): 147 s on 16 vCPUs (AMD EPYC).", "a search for a fragment's poses among spectators with the learned potential PET-MAD (115 atoms): 1,291 s on 16 vCPUs (AMD EPYC).", "a search for spectators' places around a held fragment with the learned potential PET-MAD (115 atoms): 844 s on 16 vCPUs (Intel Xeon).", "r²SCAN+rVV10 single point on a slab in our DFT code, with a search for lower electronic states, 2 runs (113 to 115 atoms): 322 to 351 s each on 16 vCPUs (AMD EPYC, Intel Xeon).", "optB88-vdW single point on a slab in our DFT code, with a search for lower electronic states, 2 runs (113 to 115 atoms): 76 to 78 s each on 16 vCPUs (AMD EPYC, Intel Xeon).", "RPBE single point on a slab in our DFT code, with a search for lower electronic states, 2 runs (113 to 115 atoms): 41 to 64 s each on 16 vCPUs (AMD EPYC).", "rev-vdW-DF2 force constants of an adsorbate by finite differences in our DFT code (115 atoms): 167 s on 16 vCPUs (AMD EPYC)."]}